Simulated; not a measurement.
{"formula": "C20H18N4O15P2V4", "space_group": "P-1", "property": "Bader charges", "method": {"name": "r²SCAN+rVV10, with Bader's analysis of the density", "program": "our DFT code", "known_error": "In our tests on over 100 crystals, our DFT code's and VASP's mean charges of an element differed by 0.01 e in the median, and by about 0.3 e at most, in perchlorates, where our DFT code's match a calculation with all the electrons."}, "notes": ["Sites are numbered by element in the order of the structure's list, and are given only where an element's atoms differ by 0.05 e or more.", "A Bader charge is not an oxidation state: in a salt it's usually smaller, and in an alloy it also counts how the atoms share the space.", "Our own script averages the atoms' charges, and gives any maximum of the density on a bond between two like atoms of a non-metal or metalloid to those atoms.", "The remaining notes are on the crystal's structure and ground state.", "Without a U, the gap in r²SCAN+rVV10 of a compound with moments on an open d shell can be several times too narrow.", "r²SCAN+rVV10 can choose the wrong magnetic order, or give one to a crystal that really has none."], "structure": {"cell": {"a": 8.232, "b": 9.093, "c": 9.532, "alpha": 96.78, "beta": 110.17, "gamma": 99.13}, "sites": [["N", "2i", 0.369, 0.0912, 0.7127], ["N", "2i", 0.4355, 0.6917, 0.3506], ["H", "2i", 0.0166, 0.7679, 0.4103], ["H", "2i", 0.0467, 0.5757, 0.7908], ["H", "2i", 0.0668, 0.7854, 0.6874], ["H", "2i", 0.1976, 0.9649, 0.3345], ["H", "2i", 0.2256, 0.4723, 0.5221], ["H", "2i", 0.2393, 0.4994, 0.2671], ["H", "2i", 0.3005, 0.9946, 0.8743], ["H", "2i", 0.3543, 0.1331, 0.2832], ["H", "2i", 0.4398, 0.658, 0.7507], ["V", "2i", 0.0278, 0.8128, 0.0206], ["V", "2i", 0.4463, 0.7249, 0.1215], ["C", "2i", 0.1144, 0.8591, 0.4952], ["C", "2i", 0.1424, 0.8677, 0.6481], ["C", "2i", 0.2148, 0.9689, 0.4525], ["C", "2i", 0.2711, 0.9846, 0.7534], ["C", "2i", 0.3192, 0.5638, 0.511], ["C", "2i", 0.324, 0.5794, 0.3695], ["C", "2i", 0.3408, 0.0847, 0.5633], ["C", "2i", 0.4378, 0.6672, 0.6379], ["C", "2i", 0.4458, 0.2158, 0.3811], ["C", "2i", 0.4519, 0.2058, 0.5275], ["P", "2i", 0.2204, 0.4251, 0.8775], ["O", "1a", 0, 0, 0], ["O", "2i", 0.0324, 0.2924, 0.1455], ["O", "2i", 0.0983, 0.4968, 0.7498], ["O", "2i", 0.1045, 0.2708, 0.8789], ["O", "2i", 0.2406, 0.8184, 0.1175], ["O", "2i", 0.2757, 0.5272, 0.0309], ["O", "2i", 0.3642, 0.3919, 0.8228], ["O", "2i", 0.4808, 0.7917, 0.9846]], "relaxed_in": "r²SCAN+rVV10", "starting_structure": "a measured one from the Crystallography Open Database"}, "values": {"mean_charges_e": {"N": -1.34, "H": 0.17, "V": 2.2, "C": 0.2, "P": 3.88, "O": -1.22}, "charges_of_unlike_sites_e": {"H1": 0.1, "H2": 0.66, "H3": 0.11, "H4": 0.08, "H5": 0.09, "H6": 0.13, "H7": 0.13, "H8": 0.08, "H9": 0.13, "V1": 2.27, "V2": 2.14, "C1": -0.01, "C2": -0.01, "C3": -0.01, "C4": 0.53, "C5": -0.01, "C6": 0.54, "C7": 0.5, "C8": -0.01, "C9": -0.02, "C10": 0.53, "O1": -1.1, "O2": -0.91, "O3": -1.46, "O4": -1.41, "O5": -0.99, "O6": -1.5, "O7": -1.49, "O8": -0.83}, "mean_basin_volumes_Å3": {"N": 12.6, "H": 5.5, "V": 7.6, "C": 10.1, "P": 2.8, "O": 17.1}}, "ground_state": {"method": "r²SCAN+rVV10", "program": "our DFT code", "energy_above_hull_meV_per_atom": 179, "magnetic_order": "antiferromagnetic"}, "run_times": {"this_property": ["Our DFT code, r²SCAN+rVV10 single point with Bader charges (63 atoms, 72 k-points, spin-polarised): 6.4 min on 16 vCPUs (AMD EPYC)."]}}